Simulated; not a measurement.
{"formula": "Ca2GeN2", "space_group": "P4_2/mbc", "property": "plasma frequency and Fermi velocity", "method": {"name": "r²SCAN", "program": "The DFT code and BoltzTraP2 26.3.1", "known_error": "In our tests on 28 metals, its plasma frequencies missed the measured ones by 13% in the median and were mostly too high, most of all in the magnets Fe and FeSn, at 1.7 and 2.6 times the measured."}, "notes": ["BoltzTraP2 interpolated the bands from 1575 irreducible k-points. The sums over the Fermi surface are at 300 K, without spin–orbit coupling. The plasma frequency is Drude's, unscreened. All electrons are taken to have one mean free path λ, which isn't calculated. Correlations that make electrons heavier are left out."], "caution": "Some of these results are doubtful; see the notes after them.", "structure": {"cell": {"a": 11.157, "c": 5.016}, "sites": [["Ca", "8h", 0.021, 0.35, 0], ["Ca", "8h", 0.1327, 0.9248, 0], ["Ge", "8h", 0.2454, 0.6558, 0], ["N", "8h", 0.0898, 0.1358, 0], ["N", "8h", 0.1634, 0.5092, 0]], "relaxed_in": "r²SCAN", "starting_structure": "a measured one from the Crystallography Open Database"}, "values": {"plasma_frequency_eV": 0.77, "rms_fermi_velocity_1e5_m_per_s": 2.55, "resistivity_times_mean_free_path_1e-16_ohm_m2": 239, "lowest_plasma_frequency_eV": 0.27, "highest_plasma_frequency_eV": 1.28, "resistivity_times_mean_free_path_along_best_axis_1e-16_ohm_m2": 92.0, "resistivity_times_mean_free_path_along_worst_axis_1e-16_ohm_m2": null}, "ground_state": {"method": "r²SCAN", "program": "dft", "energy_above_hull_meV_per_atom": 0, "magnetic_order": "none"}, "notes_on_the_results": {"notes": ["The plasma frequency is 0.27 eV in the ab plane and 1.28 along c, with a root mean square of 0.77. On their own k-mesh, these sums have 0.055 states per eV and atom at the Fermi level.", "The resistivity times λ is 1200 × 10⁻¹⁶ Ω m² in the ab plane and 92.0 along c, with a harmonic mean of 239. A product of over 999 isn't given as a value, since it is only rough, and the k-mesh's noise can make it far too low.", "Its free electrons move almost only along one direction. Such a metal often opens a gap by a Peierls distortion, which needs a larger cell or less symmetry than the relaxation allows.", "In this method it has few carriers, whose number rests on a slight overlap of the bands, so these figures are only rough.", "The remaining notes are on the crystal's structure and ground state.", "Learned potentials relaxed some other structures of this formula and put them higher, and DFT didn't calculate them, so one may still be lower.", "The ground state's bands, in r²SCAN, touch or overlap only slightly, and that functional can close a real gap."]}, "run_times": {"this_property": ["r²SCAN single point with band energies, 2 runs (40 atoms, 72 k-points): 67 s (bands at 48 k-points) and 89 s (bands at 21 k-points) on 4 vCPUs.", "r²SCAN single point with band energies, 5 runs (40 atoms, 72 k-points): from 4 s (bands at 100 k-points) to 8 s (bands at 787 k-points) on one H100 GPU, summing to 31 s.", "r²SCAN single point with band energies, 5 runs (40 atoms, 72 k-points): from 56 s to 6.2 min (both of those: bands at 320 k-points) on 16 vCPUs, summing to 12 min.", "BoltzTraP2, band interpolation and Boltzmann transport, 6 runs (40 atoms, 8 bands): from 2 s (21 irreducible k-points) to 17 s (1,575 irreducible k-points) on 4 vCPUs (Intel Xeon), summing to 31 s.", "Together these used 3.5 vCPU-hours and 31 s of an H100."]}}